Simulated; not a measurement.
{"formula": "TaIr3Ga2", "space_group": "P4/mmm", "property": "orbital make-up of the electronic states", "method": {"name": "r²SCAN, with Löwdin's projections of the states", "program": "our DFT code", "known_error": "In our tests on 61 crystals, our DFT code and VASP agreed within 0.05 eV on a centre and 1 point on a share nine times in ten, but another choice of orbitals often changes a share by 10 to 60% of itself, and typically moves a centre by 0.1 eV, or by 0.3 for an early metal's d and 0.7 for a metal's p."}, "notes": ["Our DFT code projects the states on free atoms' orbitals, made orthogonal by Löwdin's method, and our own script averages over energy, so counts and shares are approximate.", "A shell's centre is the mean energy of the middle 80% of its filled states, over all its element's atoms, and its marks are the means around their 10% and 90% points. Its count includes its share of the bonds, so a formally empty shell has one too.", "Energies are from the Fermi level, and states are counted down to −12 eV, or −17 for Ta 5d, Ga 4s and Ga 4p. A shell may have gaps between its marks, so its centre is a mean and needn't be a level. Weight in a distant band can pull a mark far out, and the centre too.", "Densities of states are of both spins, and are converged to about 5%, except beside narrow peaks and in dips. Those at the Fermi level are averaged over about 0.1 eV, so beside a steep edge they take in its tail.", "The rest of the states lies in shells that aren't named, such as most elements' outer s, or in no orbital, as between the atoms. Most metals' empty p shells aren't projected on, so their neighbours' counts and shares take in part of that weight.", "These states are calculated without spin–orbit coupling, which would split Ir 5d and Ta 5d."], "values": {"filled_shells": {"Ta 5d": {"electrons_per_atom": 3.9, "centre_eV": -3.0, "lower_mark_eV": -5.7, "upper_mark_eV": -0.4}, "Ir 5d": {"electrons_per_atom": 8.0, "centre_eV": -3.41, "lower_mark_eV": -6.0, "upper_mark_eV": -1.4}, "Ga 4s": {"electrons_per_atom": 1.0, "centre_eV": -8.55, "lower_mark_eV": -11.2, "upper_mark_eV": -4.4}, "Ga 4p": {"electrons_per_atom": 2.2, "centre_eV": -5.28, "lower_mark_eV": -9.5, "upper_mark_eV": -1.7}}, "states_at_the_fermi_level_per_eV_per_atom": 0.27, "mean_states_per_eV_per_atom_in_ranges_from_the_fermi_level": {"−1.5 to 0 eV": 0.51, "−0.3 to 0 eV": 0.3, "0 to 0.3 eV": 0.24, "0 to 1.5 eV": 0.43}, "shares_at_the_fermi_level_percent": {"Ta 5d": 41, "Ir 5d": 41, "Ga 4p": 8, "Ga 4s": 2, "the rest": 8}, "states_at_the_fermi_level_per_eV_per_atom_of_its_element": {"Ta 5d": 0.66, "Ir 5d": 0.22, "Ga 4s": 0.017, "Ga 4p": 0.068}}, "structure": {"cell": {"a": 2.917, "c": 10.178}, "sites": [["Ta", "1a", 0, 0, 0], ["Ir", "1d", 0.5, 0.5, 0.5], ["Ir", "2h", 0.5, 0.5, 0.1875], ["Ga", "2g", 0, 0, 0.3424]], "relaxed_in": "r²SCAN", "starting_structure": "a calculated one from the Alexandria database"}, "ground_state": {"method": "r²SCAN", "program": "our DFT code", "energy_above_hull_meV_per_atom": 50, "magnetic_order": "none"}, "notes_on_the_results": {"notes": ["Within 1.5 eV of the Fermi level the density of states, per eV and atom and averaged over about 0.1 eV, is highest (0.89) at the lower end of that range. Within 1.5 eV of the Fermi level it is lowest (0.23) at +0.30 eV."]}, "run_times": {"this_property": ["Our DFT code, r²SCAN single point with density of states (6 atoms, 576 k-points, 3,388-point k-mesh for the density of states): 31 s on 4 vCPUs (AMD EPYC)."]}}